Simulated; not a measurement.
{"formula": "TaOBrCl2", "space_group": "C2/m", "property": "orbital make-up of the electronic states", "method": {"name": "r²SCAN+rVV10, with Löwdin's projections of the states", "program": "our DFT code", "known_error": "In our tests on 61 crystals, our DFT code and VASP agreed within 0.05 eV on a centre and 1 point on a share nine times in ten, but another choice of orbitals often changes a share by 10 to 60% of itself, and typically moves a centre by 0.1 eV, or by 0.3 for an early metal's d and 0.7 for a metal's p."}, "notes": ["Our DFT code projects the states on free atoms' orbitals, made orthogonal by Löwdin's method, and our own script averages over energy, so counts and shares are approximate.", "A shell's centre is the mean energy of the middle 80% of its filled states, over all its element's atoms, and its marks are the means around their 10% and 90% points. Its count includes its share of the bonds, so a formally empty shell has one too.", "What a shell has below the lowest energy that is counted, as in the 2s bands of N, O and F, is left out, so its count can be short.", "Energies are from the valence-band top, and states are counted down to −12 eV. A shell may have gaps between its marks, so its centre is a mean and needn't be a level. Weight in a distant band can pull a mark far out, and the centre too.", "The shares of the highest filled and the lowest empty state are means over any states that are degenerate with them. Those within 0.3 eV can differ, since a flatter band nearby can outweigh that state.", "The rest of the states lies in shells that aren't named, such as most elements' outer s, or in no orbital, as between the atoms. Most metals' empty p shells aren't projected on, so their neighbours' counts and shares take in part of that weight.", "These states are calculated without spin–orbit coupling, which would split Br 4p and Ta 5d.", "The remaining notes are on the crystal's structure and ground state.", "The gap of a halide in r²SCAN+rVV10 is typically 25 to 35% too narrow, by our tests."], "structure": {"cell": {"a": 12.675, "b": 3.799, "c": 10.982, "beta": 116.68}, "sites": [["Ta", "4i", 0.1173, 0, 0.1906], ["O", "4i", 0.3974, 0, 0.8299], ["Br", "4i", 0.0976, 0, 0.4004], ["Cl", "4i", 0.106, 0, 0.9529], ["Cl", "4i", 0.3176, 0, 0.2779]], "relaxed_in": "r²SCAN+rVV10", "starting_structure": "a calculated one from the Open Quantum Materials Database"}, "values": {"filled_shells": {"Ta 5d": {"electrons_per_atom": 2.6, "centre_eV": -3.15, "lower_mark_eV": -4.7, "upper_mark_eV": -1.2}, "O 2p": {"electrons_per_atom": 4.8, "centre_eV": -2.75, "lower_mark_eV": -5.2, "upper_mark_eV": -0.6}, "Br 4p": {"electrons_per_atom": 5.2, "centre_eV": -1.12, "lower_mark_eV": -3.0, "upper_mark_eV": -0.2}, "Cl 3p": {"electrons_per_atom": 5.3, "centre_eV": -1.95, "lower_mark_eV": -3.8, "upper_mark_eV": -0.6}}, "shares_within_0.3_eV_of_the_valence_band_top_percent": {"Br 4p": 67, "Cl 3p": 18, "O 2p": 11, "Ta 5d": 4, "the rest": 1}, "shares_within_0.3_eV_of_the_conduction_band_bottom_percent": {"Ta 5d": 72, "Cl 3p": 13, "Br 4p": 11, "the rest": 4}, "shares_of_the_highest_filled_state_percent": {"Br 4p": 76, "Cl 3p": 13, "Ta 5d": 10, "the rest": 1}, "shares_of_the_lowest_empty_state_percent": {"Ta 5d": 81, "Br 4p": 11, "Cl 3p": 7, "the rest": 1}}, "ground_state": {"method": "r²SCAN+rVV10", "program": "our DFT code", "energy_above_hull_meV_per_atom": 0, "magnetic_order": "none"}, "run_times": {"this_property": ["Our DFT code, r²SCAN+rVV10 single point with density of states (10 atoms, 7×7×7 k-mesh, 16×16×16 k-mesh for the density of states): 43 s on 16 vCPUs (AMD EPYC)."]}}